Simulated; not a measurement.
{"material": "amorphous Ta₀.₈Y₀.₂O₂.₃ on monolayer WS₂", "family": "amorphous insulators on monolayer channels", "design": {"channel": "WS2", "host": "Ta", "guest": "Y", "share": 0.2, "nitrogen": 0}, "what": "one cell of amorphous Ta₀.₈Y₀.₂O₂.₃", "formula": "Ta24Y6O69", "method": "Quenched from the melt with the learned potential PET-MAD, which also gave the vibrations, and relaxed with its cell in r²SCAN (our DFT code). The gap with vibrations is from one snapshot, so its difference from the gap at rest is noisy. A gap is at Γ. It passes over one filled level for every 20 anions, and up to as many empty ones that are spread over fewer than ten atoms. The optical permittivity is from r²SCAN in VASP.", "check_against_measurements": {"summary": "This method failed its check, against 20 barriers for holes by photoemission on MoS₂ and WS₂ of one or more layers. A change of insulator was 1.31 eV off (root mean square), where 0.5 was allowed and predicting no change gives 1.28. The values were 1.0 eV off, and the worst, one each of TiO₂ and ZnO, 2.5 eV. Three changes of channel on silica were 0.95 eV off, against 0.57. Six conduction edges by internal photoemission were from 0.4 eV too low to 1.4 eV too high. These figures are from before hydrogen was tethered to the anions in the melt. The channel's gap, which the barrier for electrons subtracts, is unchecked, as are the density, the permittivity and the bonds.", "properties": {}}, "caveats": ["By our own rule, a cell is partly crystallised if its cations' strongest Bragg peak is over half a perfect crystal's. Glassy ones have 0.15 to 0.4 of it, and some lie between.", "The hybrid's gaps of these glasses can miss those of real films by about 2 eV either way. Silica's is 9.9 eV against a measured 8.9 (Afanas'ev and Stesmans, 2000)."], "quench_ps": 13.8, "partly_crystallised": false, "density_g_cm3": 7.178, "optical_permittivity_zz": 4.03, "gap_ev": {"r2scan": 3.863, "hse06": 4.925, "dielectric_dependent_pbe0": 5.677, "dielectric_dependent_pbe0_with_vibrations": 5.478}, "cations": {"Ta": {"anions_around": 5.875, "median_bond_angstrom": 1.98}, "Y": {"anions_around": 7.333, "median_bond_angstrom": 2.343}}, "largest_force_left_ev_angstrom": 0.052, "structure_from_learned_potential": {"lattice_angstrom": [[11.412, 0.0, 0.0], [0.0, 11.412, 0.0], [0.0, 0.0, 11.412]], "sites_fractional": [["O", 0.5658, 0.8154, 0.0639], ["O", 0.1078, 0.8254, 0.2771], ["O", 0.3956, 0.4222, 0.8635], ["Ta", 0.7208, 0.5516, 0.8778], ["Ta", 0.8087, 0.5058, 0.2489], ["O", 0.1036, 0.3791, 0.4127], ["Y", 0.7593, 0.063, 0.3303], ["Ta", 0.1279, 0.4975, 0.7018], ["O", 0.417, 0.4859, 0.2995], ["O", 0.1215, 0.6574, 0.7513], ["Y", 0.392, 0.0377, 0.2713], ["O", 0.5968, 0.3427, 0.4216], ["O", 0.0008, 0.812, 0.8664], ["Ta", 0.0558, 0.9823, 0.3598], ["O", 0.9147, 0.9074, 0.4154], ["O", 0.832, 0.4106, 0.1106], ["O", 0.2124, 0.9201, 0.4312], ["O", 0.9302, 0.681, 0.4227], ["O", 0.6415, 0.4319, 0.9718], ["O", 0.9533, 0.0579, 0.2519], ["Ta", 0.1717, 0.0848, 0.8535], ["Ta", 0.5286, 0.3555, 0.2685], ["O", 0.7048, 0.6724, 0.4704], ["O", 0.2143, 0.4502, 0.0654], ["O", 0.175, 0.0377, 0.2282], ["O", 0.5688, 0.6666, 0.8697], ["O", 0.2499, 0.6509, 0.2355], ["O", 0.7798, 0.6703, 0.9781], ["Ta", 0.5533, 0.3353, 0.8307], ["O", 0.3343, 0.095, 0.8095], ["Y", 0.9349, 0.2955, 0.7712], ["O", 0.4356, 0.7813, 0.3846], ["Ta", 0.461, 0.7419, 0.9521], ["O", 0.8009, 0.6701, 0.2368], ["Ta", 0.3294, 0.5329, 0.1679], ["Ta", 0.8056, 0.7769, 0.3708], ["Y", 0.0123, 0.4484, 0.0317], ["O", 0.0702, 0.1079, 0.4673], ["O", 0.8513, 0.4556, 0.8644], ["Ta", 0.9191, 0.7654, 0.9996], ["O", 0.9129, 0.2449, 0.9844], ["O", 0.2053, 0.2322, 0.9432], ["Y", 0.4894, 0.2062, 0.5134], ["Ta", 0.1336, 0.2557, 0.5137], ["Ta", 0.3815, 0.6611, 0.6529], ["Ta", 0.7787, 0.2946, 0.4793], ["O", 0.2866, 0.5183, 0.6576], ["O", 0.649, 0.4827, 0.2506], ["O", 0.4067, 0.3656, 0.1232], ["O", 0.6113, 0.4726, 0.7573], ["O", 0.1851, 0.9273, 0.7703], ["O", 0.5983, 0.0334, 0.9712], ["O", 0.154, 0.6357, 0.42], ["O", 0.4599, 0.2292, 0.9473], ["O", 0.9956, 0.5146, 0.2429], ["O", 0.52, 0.2553, 0.698], ["Ta", 0.6669, 0.9426, 0.0984], ["Ta", 0.1679, 0.7863, 0.8431], ["O", 0.0335, 0.1311, 0.7886], ["O", 0.5028, 0.7978, 0.634], ["Y", 0.9385, 0.0573, 0.0616], ["O", 0.6241, 0.2805, 0.1526], ["O", 0.8221, 0.2449, 0.3321], ["O", 0.1285, 0.0127, 0.9935], ["O", 0.4142, 0.6181, 0.0587], ["O", 0.8503, 0.4594, 0.4018], ["O", 0.6959, 0.2448, 0.8763], ["O", 0.4417, 0.2177, 0.3156], ["O", 0.7627, 0.1169, 0.1071], ["O", 0.2892, 0.2287, 0.5093], ["O", 0.3362, 0.7076, 0.8118], ["O", 0.7373, 0.4275, 0.5862], ["O", 0.7671, 0.8847, 0.2333], ["O", 0.7522, 0.6384, 0.725], ["O", 0.6845, 0.891, 0.4441], ["O", 0.6908, 0.1532, 0.4989], ["O", 0.1222, 0.3198, 0.6653], ["Ta", 0.6722, 0.5721, 0.6005], ["Ta", 0.0238, 0.5394, 0.4089], ["O", 0.3555, 0.0348, 0.0735], ["O", 0.317, 0.8564, 0.2209], ["O", 0.9061, 0.2633, 0.5798], ["O", 0.5813, 0.0139, 0.2261], ["Ta", 0.7458, 0.2758, 0.0356], ["O", 0.0088, 0.6335, 0.0259], ["Ta", 0.1803, 0.8983, 0.1339], ["Ta", 0.2536, 0.7695, 0.3729], ["O", 0.0094, 0.8668, 0.0994], ["Ta", 0.3259, 0.3376, 0.9811], ["O", 0.075, 0.4334, 0.8449], ["O", 0.5052, 0.5742, 0.5841], ["O", 0.0153, 0.5125, 0.5859], ["O", 0.2299, 0.7954, 0.998], ["Ta", 0.4386, 0.0509, 0.9373], ["O", 0.4331, 0.8934, 0.8864], ["O", 0.4638, 0.0139, 0.4686], ["O", 0.2917, 0.7371, 0.5483], ["Ta", 0.5271, 0.8652, 0.4879], ["O", 0.8107, 0.9109, 0.0061]]}, "structure_after_r2scan": {"lattice_angstrom": [[11.062, 0.162, 0.218], [0.162, 11.235, 0.928], [0.218, 0.928, 11.213]], "sites_fractional": [["O", 0.5546, 0.8136, 0.0621], ["O", 0.1156, 0.8358, 0.3058], ["O", 0.3935, 0.4391, 0.8737], ["Ta", 0.7222, 0.5635, 0.8552], ["Ta", 0.7897, 0.4989, 0.2399], ["O", 0.1485, 0.3981, 0.41], ["Y", 0.7125, 0.1017, 0.2968], ["Ta", 0.1321, 0.5728, 0.6594], ["O", 0.3868, 0.4514, 0.3187], ["O", 0.1302, 0.7232, 0.7082], ["Y", 0.3916, 0.0334, 0.2642], ["O", 0.5769, 0.3378, 0.4392], ["O", 0.0245, 0.812, 0.8872], ["Ta", 0.0554, 0.9974, 0.3475], ["O", 0.9313, 0.9059, 0.448], ["O", 0.8214, 0.4376, 0.0957], ["O", 0.2317, 0.9425, 0.4368], ["O", 0.9273, 0.681, 0.3875], ["O", 0.6323, 0.4281, 0.9608], ["O", 0.9374, 0.062, 0.2425], ["Ta", 0.1502, 0.1265, 0.8275], ["Ta", 0.5235, 0.3466, 0.2816], ["O", 0.69, 0.7071, 0.472], ["O", 0.1962, 0.4308, 0.0709], ["O", 0.1799, 0.0386, 0.2075], ["O", 0.5698, 0.6549, 0.9027], ["O", 0.1749, 0.6007, 0.2572], ["O", 0.816, 0.6699, 0.9195], ["Ta", 0.5545, 0.3313, 0.8344], ["O", 0.3308, 0.1229, 0.7982], ["Y", 0.9318, 0.3398, 0.7195], ["O", 0.4479, 0.863, 0.3842], ["Ta", 0.448, 0.7387, 0.9679], ["O", 0.8133, 0.6617, 0.1681], ["Ta", 0.2873, 0.5019, 0.1897], ["Ta", 0.813, 0.813, 0.3891], ["Y", 0.0081, 0.4336, 0.9925], ["O", 0.0784, 0.13, 0.4258], ["O", 0.8407, 0.4282, 0.8728], ["Ta", 0.9191, 0.7371, 0.0321], ["O", 0.9228, 0.2537, 0.0377], ["O", 0.1925, 0.2565, 0.9281], ["Y", 0.4883, 0.1729, 0.5491], ["Ta", 0.1384, 0.249, 0.5069], ["Ta", 0.4288, 0.6192, 0.6936], ["Ta", 0.7752, 0.2957, 0.4836], ["O", 0.2911, 0.5196, 0.6677], ["O", 0.6189, 0.4853, 0.2274], ["O", 0.3847, 0.3359, 0.1513], ["O", 0.5788, 0.5005, 0.7458], ["O", 0.1716, 0.9755, 0.7539], ["O", 0.6007, 0.0299, 0.932], ["O", 0.1708, 0.6558, 0.4794], ["O", 0.454, 0.2223, 0.9587], ["O", 0.9609, 0.4833, 0.2885], ["O", 0.5195, 0.2613, 0.7074], ["Ta", 0.6648, 0.9439, 0.0769], ["Ta", 0.1791, 0.8162, 0.8294], ["O", 0.9803, 0.1554, 0.8407], ["O", 0.5593, 0.7332, 0.6709], ["Y", 0.9397, 0.0529, 0.038], ["O", 0.639, 0.2707, 0.1675], ["O", 0.8022, 0.3059, 0.3169], ["O", 0.1378, 0.021, 0.9805], ["O", 0.3825, 0.6081, 0.0893], ["O", 0.7547, 0.49, 0.4237], ["O", 0.7004, 0.2463, 0.8767], ["O", 0.4961, 0.1677, 0.3408], ["O", 0.7514, 0.1061, 0.0812], ["O", 0.2967, 0.2021, 0.5035], ["O", 0.3402, 0.6957, 0.8216], ["O", 0.7436, 0.3767, 0.6307], ["O", 0.7738, 0.884, 0.2367], ["O", 0.7729, 0.6004, 0.6897], ["O", 0.6839, 0.9277, 0.4457], ["O", 0.705, 0.1473, 0.5034], ["O", 0.1285, 0.2521, 0.6777], ["Ta", 0.6753, 0.5426, 0.5671], ["Ta", 0.0516, 0.558, 0.3884], ["O", 0.355, 0.0037, 0.0664], ["O", 0.319, 0.8167, 0.2319], ["O", 0.9355, 0.2705, 0.5414], ["O", 0.5735, 0.0051, 0.2014], ["Ta", 0.7531, 0.2925, 0.0283], ["O", 0.0241, 0.6088, 0.0444], ["Ta", 0.1876, 0.8919, 0.1306], ["Ta", 0.274, 0.7929, 0.4055], ["O", 0.0236, 0.8458, 0.1088], ["Ta", 0.318, 0.3331, 0.9909], ["O", 0.0666, 0.4715, 0.7949], ["O", 0.5107, 0.5528, 0.5459], ["O", 0.0155, 0.5012, 0.5658], ["O", 0.2481, 0.8016, 0.9946], ["Ta", 0.4311, 0.0433, 0.9171], ["O", 0.4291, 0.8937, 0.8633], ["O", 0.4882, 0.9765, 0.5888], ["O", 0.3676, 0.7389, 0.5636], ["Ta", 0.5426, 0.8483, 0.525], ["O", 0.8164, 0.8982, 0.0047]]}, "run_times": ["r²SCAN and HSE06 on the channel in our DFT code, 2 runs (3 to 12 atoms): 22 to 28 s each on 16 vCPUs (AMD EPYC, Intel Xeon).", "melt, quench and vibrations of the glass with PET-MAD, 6 runs (99 atoms): 1,159 to 2,492 s each on 4 vCPUs (AMD EPYC, Intel Xeon).", "r²SCAN relaxation of the glass in our DFT code, 6 runs (99 atoms): 208 to 518 s each on 16 vCPUs (AMD EPYC, Intel Xeon).", "levels of the glass in our DFT code, once with HSE06 and twice with dielectric-dependent PBE0, 6 runs (99 atoms): 199 to 825 s each on 16 vCPUs (AMD EPYC, Intel Xeon).", "melt and quench of the film with PET-MAD, 16 runs (124 atoms): 1,203 to 2,579 s each on 4 vCPUs (AMD EPYC, Intel Xeon).", "relaxation of the sheet on the film with PET-MAD and D3, 16 runs (160 atoms): 367 to 577 s each on 4 vCPUs (AMD EPYC, Intel Xeon).", "r²SCAN+rVV10 relaxation of the stack in our DFT code, 16 runs (160 atoms): 64 to 126 s each on 16 vCPUs (AMD EPYC, Intel Xeon)."]}